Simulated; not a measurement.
{"formula": "RbNaGeO3", "space_group": "Pna2_1", "property": "refractive index and optical absorption", "method": {"name": "r²SCAN by independent particles, moved to HSE06's gap, without excitons, local fields, phonons or spin–orbit coupling", "program": "dft", "known_error": "In our tests on 54 crystals with direct gaps over 1.2 eV, it missed the refractive index measured below the gap by 3% on average, while Abbe numbers were about a quarter too high, and absorption near the edge was often only half the measured."}, "notes": ["The remaining notes are on the crystal's structure and ground state.", "The gap in r²SCAN is typically 20 to 30% too narrow, by our tests."], "structure": {"cell": {"a": 7.113, "b": 10.776, "c": 4.804}, "sites": [["Rb", "4a", 0.1207, 0.2312, 0], ["Na", "4a", 0.1253, 0.9208, 0.0129], ["Ge", "4a", 0.1232, 0.5545, 0.974], ["O", "4a", 0.0811, 0.5263, 0.6051], ["O", "4a", 0.1159, 0.7116, 0.0261], ["O", "4a", 0.1684, 0.9763, 0.5391]], "relaxed_in": "r²SCAN", "starting_structure": "a guess, made by putting other elements into another crystal's structure, and relaxing or resizing it with learned potentials"}, "values": {"refractive_index_at_long_wavelengths": 1.65, "electronic_permittivity": 2.73, "refractive_index_at_589_nm": 1.67, "refractive_index_at_589_nm_by_polarisation": {"along a": 1.67, "along b": 1.69, "along c": 1.65}, "birefringence_at_long_wavelengths": 0.041, "birefringence_at_589_nm": 0.042, "abbe_number": 48, "onset_of_direct_absorption_at_1_per_μm_eV": 5.33, "onset_above_band_gap_eV": 0.31, "onset_of_direct_absorption_at_10_per_μm_eV": 6.18, "direct_absorption_at_589_nm_per_μm": 0, "efficiency_of_an_ideal_solar_cell_0.5_μm_thick_by_direct_absorption_percent": 0.0}, "ground_state": {"method": "r²SCAN", "program": "dft", "energy_above_hull_meV_per_atom": 0, "magnetic_order": "none"}, "notes_on_the_results": {"notes": ["Every transition is moved up by 1.07 eV, which makes the least direct gap 5.02 eV, as in HSE06. That is also its band gap.", "The transition across r²SCAN's least direct gap, at Γ, is weak: its Kane energy 2|p|²/m is 0.44 eV, as a mean over polarisations (1.3 along a, 0.00 along b and 0.00 along c). The first transition at that point whose mean Kane energy is 1 eV or more lies 0.31 eV higher.", "Direct absorption that is under 1 per μm, but can still matter in a thick piece, begins at the least direct gap of 5.02 eV.", "Some polarisation reaches 1 per μm at 5.09 eV, and at 5.40 eV all of them do, a spread of 0.31 eV. By axis, it is first reached at 5.09 eV along a, 5.40 eV along b and 5.34 eV along c.", "Up to 12 eV, the mean ε₂, smoothed by 0.1 eV, has peaks of 2.2 at 8.0 eV, 2.4 at 9.4 eV and 2.4 at 10.7 eV.", "The onsets share the error of HSE06's gap. In our tests on crystals other than halides to which it gave 4 to 6 eV, HSE06 missed 14 measured band gaps by 0.4 eV on average, nearly always too narrow, and 28 edges of absorption by as much, either way."]}, "run_times": {"this_property": ["HSE06 single point with band energies (24 atoms, 16 k-points, bands at 5 k-points): 41 s on 16 vCPUs (Intel Xeon).", "r²SCAN single point with independent-particle optics (24 atoms, 48 k-points, 24-point k-mesh for the optics, 177 bands, k·p interpolation between the k-points): 81 s on 4 vCPUs (AMD EPYC).", "r²SCAN single point with independent-particle optics (24 atoms, 48 k-points, 1 k-point for the optics, 44 empty bands): 34 s on 4 vCPUs (AMD EPYC).", "Together these used 19 vCPU-minutes."]}}